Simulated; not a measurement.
{"formula": "KTbTeSe", "space_group": "R3m", "property": "effective masses", "method": {"name": "r²SCAN+rVV10 without spin–orbit coupling or phonons, as the bare bands' conductivity masses, averaged over each edge's carriers at 300 K", "program": "Our DFT code and BoltzTraP2 26.3.1", "known_error": "We have no test with 4f electrons in the core, and in our tests against HSE06 with spin–orbit coupling, r²SCAN's mean masses were 8% off for the electrons of 12 semiconductors and 13% off for the holes of nine, which were mostly too light."}, "notes": ["A carrier's mass is the harmonic mean over directions.", "The distance to the next band is the least at one k-point, among the states within 0.1 eV of the edge.", "Spin–orbit coupling on its heavy atoms can change the masses markedly.", "Real 4f levels, which are left out, can lie within the gap, and then take the place of a band edge.", "Spin–orbit coupling splits a degenerate valence top, and can make the holes' density-of-states mass lighter.", "Coordinates of k are in the reciprocal axes of the conventional cell.", "The remaining notes are on the crystal's structure and ground state.", "Tb is calculated as trivalent, with its 4f electrons held in the core, so their moment and levels are left out. Its PAW file is pslibrary's, regenerated with an added f projector that was set by agreement with VASP.", "The gap in r²SCAN+rVV10 is typically 20 to 30% too narrow, by our tests.", "With spin–orbit coupling a gap in r²SCAN+rVV10 is usually too narrow, so it needn't be nearer the real one than the gap without.", "The ground state's values with spin–orbit coupling are our DFT code's without it, plus the changes that VASP finds in r²SCAN, since our DFT code can't add it with our PAW files that hold 4f electrons in the core."], "caution": "The crystal's structure or ground state is in some doubt; see the notes after the results.", "structure": {"cell": {"a": 4.319, "c": 23.548}, "sites": [["K", "3a", 0, 0, 0], ["Tb", "3a", 0, 0, 0.4894], ["Te", "3a", 0, 0, 0.2327], ["Se", "3a", 0, 0, 0.7592]], "relaxed_in": "r²SCAN+rVV10", "starting_structure": "a calculated one from the Open Quantum Materials Database"}, "values": {"electron_mass_mₑ": 0.5, "electron_masses_by_direction_mₑ": {"in the ab plane": 0.43, "along c": 0.74}, "electron_density_of_states_mass_mₑ": 1.4, "effective_density_of_conduction_states_at_300_K_per_cm3": 4e+19, "conduction_bottom_at": "zone-boundary point k = (0, 0.5, 1)", "distance_to_the_next_conduction_band_eV": 2.12, "hole_mass_mₑ": 0.6, "hole_masses_by_direction_mₑ": {"in the ab plane": 0.43, "along c": 3.0}, "hole_density_of_states_mass_mₑ": 1.2, "effective_density_of_valence_states_at_300_K_per_cm3": 3.3e+19, "valence_top_at": "Γ", "distance_to_the_next_valence_band_eV": 0.0}, "ground_state": {"method": "r²SCAN+rVV10", "program": "our DFT code", "energy_above_hull_meV_per_atom": 14, "magnetic_order_without_4f_moments": "none"}, "notes_on_the_results": {"notes": ["Two bands meet at the valence top, to within 5 meV.", "The remaining notes are on the crystal's structure and ground state.", "The ground state's band edges weren't searched for again with spin–orbit coupling, so its gap with that may be too wide."]}, "run_times": {"this_property": ["Our DFT code, r²SCAN+rVV10 single point with band energies, 4 runs (4 atoms, 81 k-points): from 11 s (bands at 50 k-points) to 26 s (bands at 254 k-points) on 4 vCPUs (Intel Xeon), summing to 77 s.", "Our DFT code, r²SCAN+rVV10 single point with band energies, 2 runs (4 atoms, 81 k-points, bands at 320 k-points): 5 to 6 s each on 16 vCPUs (AMD EPYC).", "BoltzTraP2, band interpolation and Boltzmann transport (4 atoms, 3 bands, 711 irreducible k-points): 27 s on 4 vCPUs (AMD EPYC).", "Together these used 9.9 vCPU-minutes."]}}